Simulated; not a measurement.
{"formula": "Hf2N2S", "space_group": "P-3m1", "property": "point defect", "of": {"defect": "O on N's site"}, "method": {"name": "HSE06 supercell at one k-point, with the atoms held where r²SCAN left them after a search in PBEsol, and corrected for its size", "program": "VASP 6.6.1, with our DFT code for the band gap and the permittivities, and pydefect 0.10.1 for the correction"}, "notes": ["Charges from +1 to −1 were calculated, in a supercell of 60 atoms whose images lie 9.6 Å apart. There, at one mean-value k-point, away from Γ, VASP relaxed ten defect structures with PBEsol, and then, with r²SCAN, the best at each charge that the defect held. A relaxation stops, often at its first step in the second functional, once it is predicted to gain under 4 meV more in the first or 8 meV in the second, and that gain is counted. One that runs out of steps may have up to 50 meV left. The size correction (after Kumagai and Oba) uses a static permittivity of 21 to 25 by axis.", "Only the nearest neighbours are listed, so longer bonds may be left out.", "A shallow level's depth isn't the hybrid's own, since the model takes its mass and permittivity from the study in r²SCAN.", "The remaining notes are on the crystal's structure and ground state.", "A real form can lie above another if it is made at high pressure or temperature. DFT can also misrank two forms, as r²SCAN puts rutile above anatase, and hcp Co above bcc.", "The gap in r²SCAN is typically 20 to 30% too narrow, by our tests."], "caution": "Some of these results are doubtful; see the notes after them.", "structure": {"cell": {"a": 3.579, "c": 6.418}, "sites": [["Hf", "2d", "1/3", "2/3", 0.2966], ["N", "2d", "1/3", "2/3", 0.6342], ["S", "1a", 0, 0, 0]], "relaxed_in": "r²SCAN", "starting_structure": "a calculated one from the Materials Project"}, "values": {"host_band_gap_eV": 1.76, "stable_charges": [1, 0], "transition_levels": [{"charges": "+1/0", "above_valence_band_eV": 1.75, "below_conduction_band_eV": 0.01, "kind": "shallow donor"}]}, "ground_state": {"method": "r²SCAN", "program": "our DFT code", "energy_above_hull_meV_per_atom": 15, "magnetic_order": "none"}, "notes_on_the_results": {"notes": ["VASP then ran HSE06 on two of the defect's structures and on the perfect cell, with the atoms held. Those are the states that were stable in r²SCAN or might become so, and the hybrid hasn't tested any other charge. The valence-band top is the perfect cell's highest level, moved by r²SCAN's step from its k-point to the true top, and the gap of 1.8 eV is HSE06's by our DFT code. These values leave out spin–orbit coupling, which hardly changes the ground state's gap.", "As the Fermi level rises through the gap, the defect's charge goes from +1 to 0. (+1/0) is shallow: no deeper state of its electron was found, and a hydrogen-like model with a calculated band mass of 0.44 free-electron masses binds it by roughly 0.012 eV. No negative state was found to be stable in the gap.", "Counting from the valence-band top, the study from r²SCAN's energies, in the same gap, has (+1/0) shallow, about 0.012 eV from the conduction-band bottom by a hydrogen-like model.", "At a charge of +1, it has 4 Hf at 2.15 to 2.28 Å, where N had 4 Hf at 2.11 to 2.17 Å.", "In HSE06 some of the charge is in a band at a charge of 0, so that state is left out.", "At a charge of −1 the extra electrons spread widely from each of the search's usual starting structures that settled in PBEsol, whose conduction band lies too low. So four distorted starting structures were relaxed again at a k-point where that band lies 0.19 eV higher. None gave a settled structure with those electrons localised in the gap. A DX centre isn't ruled out.", "These further numbers aren't settled. A state at a charge of 0 isn't counted, since some of the charge is in a band. If it is counted, then by HSE06's own states, at +1 and 0, (+1/0) lies 0.44 eV inside the conduction band. The energy of so spread an electron depends on the cell. At its one k-point, the perfect crystal's lowest empty level lies 0.77 eV above the conduction-band bottom, and the electron gains up to 0.15 eV by exchange with itself.", "The remaining notes are on the crystal's structure and ground state.", "The crystal lies 15 meV per atom above another structure of this formula, one built by analogy with a form of Zr₂N₂S, in space group P6_3/mmc."], "on_the_method": {"known_error": "Twenty donors' levels were 0.13 eV from measured ones on average, but the eight deeper than 0.1 eV were 0.3 off and the worst 1.2."}}, "run_times": {"this_property": ["Our DFT code, r²SCAN single point (5 atoms, 196 k-points): 5 s on 4 vCPUs (AMD EPYC).", "Our DFT code, HSE06 single point (5 atoms, 243 k-points): 13 s on 16 vCPUs (AMD EPYC).", "Our DFT code, r²SCAN single point with band energies (5 atoms, 320 k-points, bands at 4 k-points): 5 s on 4 vCPUs (AMD EPYC).", "Our DFT code, r²SCAN DFPT Γ-point phonons, permittivity and Born charges with their ground state (5 atoms, 243 k-points, further k-points of its own for the field's response): 32 s on 4 vCPUs (AMD EPYC).", "pydefect, finite-size charge corrections, 10 runs: 2 to 3 s each on 4 vCPUs (AMD EPYC), summing to 21 s.", "Its runs, timed or not, include those on the perfect crystal, and the semilocal search for the defect's structures."]}}